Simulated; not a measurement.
{"formula": "Cu2SnS3", "space_group": "Cc", "property": "the optical frequencies, with the atoms that move in each", "method": {"name": "lattice dynamics at Γ, starting from the crystal as relaxed in RPBE", "program": "our DFT code", "run_in": "RPBE", "as_run": ["Our DFT code calculated the vibrations at Γ by perturbation theory in RPBE, for the relaxed crystal."], "in_general": "The harmonic frequencies at the zone centre of the primitive cell are calculated in the ground state's own method and magnetic order, for a metal or an insulator. They leave out the longitudinal shift, anharmonicity and the rest of the zone, so they can't show that a crystal is stable. Against 15 or more crystals' measurements, r²SCAN's and HSE06's highest frequency was typically 2 or 3% off, more if soft. Our DFT code gives the force constants, or VASP the forces on displaced atoms, from which our own scripts take them. The scripts impose the crystal's symmetry and the acoustic sum rule, and find the modes."}, "notes": ["Our DFT code calculated the vibrations at Γ by perturbation theory in RPBE, for the relaxed crystal."], "structure": {"cell": {"a": 6.795, "b": 11.77, "c": 6.824, "beta": 109.7}, "sites": [["Cu", "4a", 0, 0.0817, 0], ["Cu", "4a", 0.0116, 0.2464, 0.4989], ["Sn", "4a", 0.0214, 0.4079, 0.0161], ["S", "4a", 0.3723, 0.0912, 0.1167], ["S", "4a", 0.3778, 0.26, 0.635], ["S", "4a", 0.4064, 0.4157, 0.135]], "relaxed_in": "RPBE", "starting_structure": "a measured one from the Crystallography Open Database"}, "values": {"lowest_optical_vibration_at_Γ_in_cm⁻¹": 56, "highest_vibration_at_Γ_without_the_longitudinal_shift_in_cm⁻¹": 318}, "notes_on_the_results": {"notes": ["Optical vibrations at Γ in cm⁻¹, each with the element that has the largest share of its kinetic energy: 56 (58% Cu), 58 (57% Cu), 63 (81% Cu), 70 (63% Cu), 73 (54% Cu), 75 (72% Cu), 79 (63% Cu), 81 (73% Cu), 86 (55% Cu), 86 (60% Cu), 112 (65% Cu), 117 (45% Cu), 128 (84% Cu), 129 (81% Cu), 131 (72% Cu), 193 (83% S), 193 (85% S), 203 (74% S), 216 (78% S), 219 (82% S), 236 (84% S), 239 (92% S), 244 (92% S), 244 (97% S), 248 (92% S), 252 (94% S), 260 (89% S), 264 (86% S), 272 (98% S), 294 (86% S), 299 (88% S), 314 (80% S), 318 (81% S).", "Each element's frequency in cm⁻¹, if one of its atoms moved in every primitive cell, all in step, with the other atoms held, as a root mean square over sites and directions: Cu 108, Sn 147 and S 237. The root mean square of all the frequencies at Γ, with the three acoustic ones as zero, is 189 cm⁻¹."]}, "run_times": {"this_calculation": ["Our DFT code, RPBE DFPT Γ-point phonons with their ground state (12 atoms, 360 k-points): 38 min on 16 vCPUs (Intel Xeon)."]}}